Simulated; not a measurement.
{"formula": "Ba2FeTaO6", "space_group": "Fm-3m", "property": "lattice thermal conductivity", "of": {"temperature_K": 300}, "method": {"name": "the phonons' Boltzmann equation with three-phonon, four-phonon and isotope scattering but none by spins, and wave-like tunnelling between branches, on forces from r²SCAN+U", "program": "The DFT code, phono3py 4.13 and FourPhonon 1.3, with our own scripts for the force constants", "known_error": "In our test of r²SCAN near 300 K on 44 crystals that are bonded in three dimensions, it lay typically 13% above single crystals' measured values and 50% above polycrystals', and one in ten was off by a factor of 2. None of those was a metal or a magnet, or held hydrogen."}, "notes": ["The crystal is taken as perfectly ordered, and any mixing of its elements on one kind of site, as in a solid solution, would usually lower the conductivity, and greatly if their masses differ widely.", "The conductivity is a mean over directions, for the perfect lattice as it is at 0 K, whether or not that survives to this temperature.", "The force constants were fitted to the forces in 26 randomly displaced supercells, with Born charges found by perturbation theory with PBEsol+U, on the crystal as relaxed in that, with a U of 3.5 eV on Fe.", "The strongest bonds set the cubic forces' share, which says little of a loosely held atom.", "The carriers' medians are weighted by the heat that each mode carries, and that of the free path needn't be the product of the other two. These medians follow whichever modes still carry the heat, so more scattering can raise them.", "Branches are counted from the lowest at each wavevector.", "The phonons' mesh has 729 wavevectors, and a listed mode's share of the heat is that of all its equivalent wavevectors together. The modes nearest Γ also stand for the longer waves that the mesh misses, so their shares, and those of the lowest frequencies, depend on the mesh.", "Tunnelling between branches is in the conductivity, and is left out of the shares of the heat and of the medians.", "The heat capacity and the diffusivity too are the vibrations' alone.", "Wavevectors q are in the reciprocal axes of the conventional cell.", "The values leave out spin–orbit coupling.", "The remaining notes are on the crystal's structure and ground state.", "In our tests on oxides, the gap in r²SCAN with a U missed measured ones by 0.5 eV on average, and was about as often too wide as too narrow.", "r²SCAN+U can choose the wrong magnetic order, or give one to a crystal that really has none."], "values": {"conductivity_W_per_m_K": 7.0, "isotopically_pure_conductivity_W_per_m_K": 7.1, "conductivity_in_100_nm_grains_W_per_m_K": 5.1, "frequency_below_which_heat_is_carried_in_100_nm_grains_cm-1": {"50%": 119, "90%": 330}, "percent_of_heat_by_the_lowest_three_branches_in_100_nm_grains": 45, "lattice_thermal_diffusivity_mm2_per_s": 2.8, "isochoric_heat_capacity_MJ_per_m3_K": 2.55, "heat_carriers": {"median_free_path_nm": 16, "median_speed_km_per_s": 2.9, "median_lifetime_ps": 7.1, "percent_of_heat_capacity_that_carries_half_the_heat": 1.7}, "frequency_below_which_heat_is_carried_cm-1": {"50%": 82, "90%": 311}, "percent_of_heat_by_frequency_cm-1": {"0 to 50": 31, "50 to 100": 27, "100 to 150": 11, "150 to 200": 9, "200 to 250": 4, "250 to 300": 5, "300 to 350": 6, "350 to 400": 4, "over 400": 2}, "percent_of_heat_by_branch": {"1": 16, "2": 21, "3": 23, "4": 1, "5": 2, "6": 1, "7 to 30": 36}, "modes_that_carry_the_most_heat": [{"branch": 3, "at": "q = (1/9, 1/9, 1/9)", "equivalent_wavevectors": 8, "frequency_cm-1": 50, "speed_km_per_s": 6.1, "lifetime_ps": 31, "percent_of_heat": 10.5}, {"branch": 1, "at": "q = (2/9, 0, 0)", "equivalent_wavevectors": 6, "frequency_cm-1": 34, "speed_km_per_s": 3.5, "lifetime_ps": 64, "percent_of_heat": 5.0}, {"branch": 2, "at": "q = (2/9, 0, 0)", "equivalent_wavevectors": 6, "frequency_cm-1": 34, "speed_km_per_s": 3.5, "lifetime_ps": 64, "percent_of_heat": 5.0}, {"branch": 3, "at": "q = (2/9, 2/9, 0)", "equivalent_wavevectors": 12, "frequency_cm-1": 77, "speed_km_per_s": 5.3, "lifetime_ps": 12, "percent_of_heat": 3.7}, {"branch": 2, "at": "q = (2/9, 2/9, 0)", "equivalent_wavevectors": 12, "frequency_cm-1": 47, "speed_km_per_s": 3.2, "lifetime_ps": 32, "percent_of_heat": 3.6}, {"branch": 3, "at": "q = (1/3, 1/9, 1/9)", "equivalent_wavevectors": 24, "frequency_cm-1": 87, "speed_km_per_s": 4.8, "lifetime_ps": 7.8, "percent_of_heat": 3.6}, {"branch": 2, "at": "q = (1/3, 1/9, 1/9)", "equivalent_wavevectors": 24, "frequency_cm-1": 52, "speed_km_per_s": 2.9, "lifetime_ps": 16, "percent_of_heat": 2.7}, {"branch": 3, "at": "q = (2/9, 0, 0)", "equivalent_wavevectors": 6, "frequency_cm-1": 53, "speed_km_per_s": 5.5, "lifetime_ps": 10, "percent_of_heat": 2.0}], "heat_capacity_weighted_anharmonic_linewidth_percent_of_frequency": 2.1, "cubic_forces_at_classical_thermal_displacements_percent_of_harmonic": 15, "four_phonon_percent_of_heat_carrying_phonons_scattering": 7, "tunnelling_percent_of_conductivity": 6}, "structure": {"cell": {"a": 8.119}, "sites": [["Ba", "8c", 0.25, 0.25, 0.25], ["Fe", "4a", 0, 0, 0], ["Ta", "4b", 0.5, 0.5, 0.5], ["O", "24e", 0.2538, 0, 0]], "relaxed_in": "r²SCAN+U (U = 2.5 eV on Fe)", "starting_structure": "a calculated one from the Materials Project"}, "ground_state": {"method": "r²SCAN+U", "program": "dft", "energy_above_hull_meV_per_atom": 0, "magnetic_order": "antiferromagnetic"}, "notes_on_the_results": {"notes": ["The forces are those of the antiferromagnetic state that was calculated, at 0 K. Its spins then have less symmetry than the crystal, so the fit averages the force constants over their domains, and misses the harmonic forces by 1.2%. Heat that the spins carry is left out, and so is their scattering of phonons. That scattering would lower the lattice's part, above all where the spins are disordered. In our test at 300 K, MnF₂, MnO and MnTe, and NiO and Fe₂O₃ with a U, came out at 0.7 to 1.4 times their measured conductivities, but Cr₂O₃ at 3.4 times.", "The conductivity would be 7% higher without four-phonon scattering, and unchanged in the relaxation-time approximation.", "Our own correction for the longest sound waves, which phono3py's mesh samples poorly, gives 12% of the conductivity.", "The grains' walls are taken to scatter every phonon. The conductivity in grains includes 0.46 W/(m K) of tunnelling, which was calculated again with the walls' scattering added to the modes' widths.", "Tunnelling isn't calculated again for the mean values without four-phonon scattering and with one isotope of each element, but is held at 0.46 W/(m K).", "By the fitted force constants, the lowest optical mode at Γ is 126 cm⁻¹, with 100% of its kinetic energy on Ba; and the lowest mode of the waves that double the cell, at L, is 86 cm⁻¹, moving the atoms mostly across the wavevector, with 66% of its kinetic energy on Ba and 28% on Ta. A mode can be low because its atoms are heavy, so these shares needn't show which atom is held most loosely.", "A separate calculation of its harmonic spectrum, by frozen waves, found no imaginary mode at its own wavevectors."]}, "run_times": {"this_property": ["Drawing of randomly displaced supercells: 1 s on 4 vCPUs (AMD EPYC).", "r²SCAN+U single point, 30 runs (spin-polarised): from 14 s (60 atoms, 6 k-points) to 56 s (80 atoms, 2×2×2 k-mesh) on 16 vCPUs (AMD EPYC), summing to 16 min.", "PBEsol+U single point, 2 runs (20 atoms, spin-polarised): 12 s (32 k-points) and 34 s (196 k-points) on 4 vCPUs.", "PBEsol+U relaxation (20 atoms, 32 k-points, spin-polarised, 5 steps): 19 s on 4 vCPUs (AMD EPYC).", "PBEsol+U single point with band energies, 2 runs (20 atoms, 196 k-points, spin-polarised): 10 s (bands at 8 k-points) and 16 s (bands at 46 k-points) on 16 vCPUs (AMD EPYC).", "PBEsol+U DFPT permittivity and Born charges with their ground state (20 atoms, 64 k-points, further k-points of its own for the field's response, spin-polarised): 59 s on 16 vCPUs (AMD EPYC).", "phono3py and FourPhonon, phonon Boltzmann transport with three-phonon scattering and randomly sampled four-phonon processes, after a fit of force constants to given forces (10 atoms, 729 three-phonon q-points): 59 s on 16 vCPUs (AMD EPYC).", "Together these used 5.0 vCPU-hours."]}}